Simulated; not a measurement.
{"formula": "PuHfF7", "space_group": "P2_1", "property": "electric field gradients and quadrupole couplings", "method": {"name": "r²SCAN+U (U = 1 eV on Pu)", "program": "dft", "known_error": "In our tests on 74 crystals, none a known magnet or with a U, 83 quadrupole couplings lay typically 10% from the measured ones, but small ones can be far off, and in four salts with nearly degenerate d orbitals Fe's Mössbauer splittings were mostly 1.6 to 3 times too large."}, "notes": ["The gradients are for atoms at rest. Vzz is the tensor's principal value of largest size. A coupling is the size of eQVzz/h, for the isotope's tabulated quadrupole moment Q (Stone, IAEA, INDC(NDS)-0833, 2021). A site's number counts its element's sites in the structure's order.", "Spin–orbit coupling is left out, which can move the gradients at and beside Pu and Hf. In our tests it moved some heavy elements' by next to nothing, and Bi's in Bi₂Se₃ by over half.", "The gradients are those of the magnetic state, whose order, uneven filling of the orbitals or slight distortion can give a site a gradient or an asymmetry that the structure's symmetry forbids. Where it makes a site's atoms differ, the largest is given. An NQR line leaves out the hyperfine field of that order, which would split it.", "The remaining notes are on the crystal's structure and ground state.", "With spin–orbit coupling a gap in r²SCAN+U is usually too narrow, so it needn't be nearer the real one than the gap without.", "r²SCAN+U can choose the wrong magnetic order, or give one to a crystal that really has none."], "caution": "The crystal's structure or ground state is in some doubt; see the notes after the results.", "structure": {"cell": {"a": 6.241, "b": 5.831, "c": 8.479, "beta": 101.91}, "sites": [["Pu", "2a", 0.1651, 0, 0.1828], ["Hf", "2a", 0.3036, 0.9897, 0.7188], ["F", "2a", 0.0677, 0.3194, 0.0225], ["F", "2a", 0.0542, 0.2065, 0.7104], ["F", "2a", 0.1055, 0.7185, 0.7171], ["F", "2a", 0.2527, -0.0046, 0.4798], ["F", "2a", 0.356, 0.9811, 0.9612], ["F", "2a", 0.4523, 0.2641, 0.2793], ["F", "2a", 0.4714, 0.7404, 0.2595]], "relaxed_in": "r²SCAN+U (U = 1 eV on Pu)", "starting_structure": "a guess, made by putting other elements into another crystal's structure, and relaxing or resizing it with learned potentials"}, "values": {"sites": {"Pu": {"Vzz_1e21_V_per_m2": null}, "Hf": {"Vzz_1e21_V_per_m2": 3.22, "asymmetry": 0.71, "Vzz_axis": "at 90° to its shortest bond (to F)", "isotope": "177Hf", "quadrupole_coupling_size_MHz": 263, "highest_NQR_line_MHz": 53.3}, "F1": {"Vzz_1e21_V_per_m2": 5.29, "asymmetry": 0.6}, "F2": {"Vzz_1e21_V_per_m2": 5.27, "asymmetry": 0.32}, "F3": {"Vzz_1e21_V_per_m2": 5.59, "asymmetry": 0.14}, "F4": {"Vzz_1e21_V_per_m2": 5.6, "asymmetry": 0.08}, "F5": {"Vzz_1e21_V_per_m2": 5.09, "asymmetry": 0.17}, "F6": {"Vzz_1e21_V_per_m2": 5.79, "asymmetry": 0.12}, "F7": {"Vzz_1e21_V_per_m2": 5.54, "asymmetry": 0.12}}}, "ground_state": {"method": "r²SCAN+U", "program": "dft", "energy_above_hull_meV_per_atom": 43, "magnetic_order": "ferromagnetic", "kind_of_order_is_decided_in_this_method": false}, "notes_on_the_results": {"notes": ["In 10²¹ V/m², Vzz comes out as −17.8 (asymmetry 0.75) at Pu. That isn't given as a value, since the f shell may be partly filled, and this calculation can't be relied on for which of its orbitals are filled.", "The remaining notes are on the crystal's structure and ground state.", "The ground state's moments on plutonium are the spins alone, without the orbital moments that spin–orbit coupling brings. The real moments on plutonium, and their order, may be quite different, or they may vanish.", "The magnetic order is undecided, since the lowest states are too close to rank with confidence.", "The electrons with a U may settle in several states, and this is the lowest that a search found in this cell."]}, "run_times": {"this_property": ["r²SCAN+U single point with electric field gradients (18 atoms, 144 k-points, spin-polarised): 51 s on 16 vCPUs (AMD EPYC)."]}}